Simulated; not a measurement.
{"formula": "La10Re2Br15", "space_group": "P-1", "property": "electric field gradients and quadrupole couplings", "method": {"name": "r²SCAN+rVV10", "program": "dft", "known_error": "In our tests on 74 crystals, none a known magnet or with a U, 83 quadrupole couplings lay typically 10% from the measured ones, but small ones can be far off, and in four salts with nearly degenerate d orbitals Fe's Mössbauer splittings were mostly 1.6 to 3 times too large."}, "notes": ["The gradients are for atoms at rest. Vzz is the tensor's principal value of largest size. A coupling is the size of eQVzz/h, for the isotope's tabulated quadrupole moment Q (Stone, IAEA, INDC(NDS)-0833, 2021). A site's number counts its element's sites in the structure's order. The gradients are calculated with harder PAW data than usual, which can change the gradients at elements other than Re by about a tenth.", "Spin–orbit coupling is left out, which can move the gradients at and beside Re. In our tests it moved some heavy elements' by next to nothing, and Bi's in Bi₂Se₃ by over half.", "The gradients are those of the magnetic state, whose order, uneven filling of the orbitals or slight distortion can give a site a gradient or an asymmetry that the structure's symmetry forbids. Where it makes a site's atoms differ, the largest is given. An NQR line leaves out the hyperfine field of that order, which would split it.", "The remaining notes are on the crystal's structure and ground state.", "The ground state's two gaps alone don't show whether spin–orbit coupling has inverted the bands.", "r²SCAN+rVV10 can choose the wrong magnetic order, or give one to a crystal that really has none."], "caution": "Some of these results are doubtful; see the notes after them.", "structure": {"cell": {"a": 9.722, "b": 10.612, "c": 11.126, "alpha": 90.13, "beta": 66.32, "gamma": 68.01}, "sites": [["La", "2i", 0.1872, 0.4256, 0.2798], ["La", "2i", 0.2384, 0.0958, 0.0552], ["La", "2i", 0.3259, 0.7404, 0.8111], ["La", "2i", 0.4092, 0.0488, 0.3336], ["La", "2i", 0.4748, 0.7045, 0.0948], ["Re", "2i", 0.4705, 0.1819, 0.1093], ["Br", "1a", 0, 0, 0], ["Br", "2i", 0.0748, 0.6369, 0.7685], ["Br", "2i", 0.117, 0.3003, 0.5278], ["Br", "2i", 0.1675, 0.9501, 0.2979], ["Br", "2i", 0.2364, 0.5924, 0.0514], ["Br", "2i", 0.2973, 0.2333, 0.8089], ["Br", "2i", 0.3567, 0.8896, 0.5819], ["Br", "2i", 0.4013, 0.5409, 0.3437]], "relaxed_in": "r²SCAN+rVV10", "starting_structure": "a guess, made by putting other elements into another crystal's structure, and relaxing or resizing it with learned potentials"}, "values": {"sites": {"La1": {"Vzz_1e21_V_per_m2": 6.07, "asymmetry": 1.0, "isotope": "139La", "quadrupole_coupling_size_MHz": 30.3, "highest_NQR_line_MHz": 5.79}, "La2": {"Vzz_1e21_V_per_m2": 7.74, "asymmetry": 0.72, "isotope": "139La", "quadrupole_coupling_size_MHz": 38.5, "highest_NQR_line_MHz": 7.8}, "La3": {"Vzz_1e21_V_per_m2": -4.97, "asymmetry": 0.84, "isotope": "139La", "quadrupole_coupling_size_MHz": 24.8, "highest_NQR_line_MHz": 4.91}, "La4": {"Vzz_1e21_V_per_m2": -2.26, "asymmetry": 0.81, "isotope": "139La", "quadrupole_coupling_size_MHz": 11.2, "highest_NQR_line_MHz": 2.24}, "La5": {"Vzz_1e21_V_per_m2": 11.1, "asymmetry": 0.23, "isotope": "139La", "quadrupole_coupling_size_MHz": 55.0, "highest_NQR_line_MHz": 11.7}, "Re": {"Vzz_1e21_V_per_m2": 55.8, "asymmetry": 0.63, "Vzz_axis": "towards a neighbouring La", "isotope": "187Re", "quadrupole_coupling_size_MHz": 2617, "highest_NQR_line_MHz": 736}, "Br1": {"Vzz_1e21_V_per_m2": -8.03, "asymmetry": 0.93, "isotope": "79Br", "quadrupole_coupling_size_MHz": 59.9, "highest_NQR_line_MHz": 34.0}, "Br2": {"Vzz_1e21_V_per_m2": 8.81, "asymmetry": 0.55, "isotope": "79Br", "quadrupole_coupling_size_MHz": 65.8, "highest_NQR_line_MHz": 34.5}, "Br3": {"Vzz_1e21_V_per_m2": -7.97, "asymmetry": 0.87, "isotope": "79Br", "quadrupole_coupling_size_MHz": 59.5, "highest_NQR_line_MHz": 33.3}, "Br4": {"Vzz_1e21_V_per_m2": -3.56, "asymmetry": 0.77, "isotope": "79Br", "quadrupole_coupling_size_MHz": 26.6, "highest_NQR_line_MHz": 14.5}, "Br5": {"Vzz_1e21_V_per_m2": 3.68, "asymmetry": 0.46, "isotope": "79Br", "quadrupole_coupling_size_MHz": 27.5, "highest_NQR_line_MHz": 14.2}, "Br6": {"Vzz_1e21_V_per_m2": -4.02, "asymmetry": 0.68, "isotope": "79Br", "quadrupole_coupling_size_MHz": 30.0, "highest_NQR_line_MHz": 16.1}, "Br7": {"Vzz_1e21_V_per_m2": -7.3, "asymmetry": 0.85, "isotope": "79Br", "quadrupole_coupling_size_MHz": 54.5, "highest_NQR_line_MHz": 30.4}, "Br8": {"Vzz_1e21_V_per_m2": 2.31, "asymmetry": 0.66, "isotope": "79Br", "quadrupole_coupling_size_MHz": 17.2, "highest_NQR_line_MHz": 9.21}}}, "ground_state": {"method": "r²SCAN+rVV10", "program": "dft", "energy_above_hull_meV_per_atom": 25, "magnetic_order": "ferromagnetic", "kind_of_order_is_decided_in_this_method": false}, "notes_on_the_results": {"notes": ["By Löwdin's projections, Re's d orbitals hold 6.18 electrons, and dxy + dx²−y² − (dxz + dyz)/2 − dz² is +0.03, with z along the axis of Vzz. These counts move charge from anions to cations, so they compare only between sites with like neighbours, and to about 0.03 electron. A positive imbalance makes Vzz more positive, but uneven p orbitals, which aren't counted, often outweigh it.", "Where the asymmetry is near 1, Vzz's sign and axis say little.", "The remaining notes are on the crystal's structure and ground state.", "In r²SCAN+rVV10, a gap as narrow as this crystal's is often half the real one, or less."]}, "run_times": {"this_property": ["r²SCAN+rVV10 single point with electric field gradients (27 atoms, 48 k-points, spin-polarised, 800 eV cutoff): 19 min on 16 vCPUs (Intel Xeon).", "r²SCAN+rVV10 single point (27 atoms, 48 k-points, spin-polarised): 4.2 min on 16 vCPUs (Intel Xeon).", "Together these used 6.3 vCPU-hours."]}}